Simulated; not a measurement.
{"formula": "Cu2Ag7", "space_group": "C2/m", "property": "plasma frequency and Fermi velocity", "method": {"name": "r²SCAN", "program": "The DFT code and BoltzTraP2 26.3.1", "known_error": "In our tests on 28 metals, its plasma frequencies missed the measured ones by 13% in the median and were mostly too high, most of all in the magnets Fe and FeSn, at 1.7 and 2.6 times the measured."}, "notes": ["The sums over the Fermi surface are at 300 K, without spin–orbit coupling. The plasma frequency is Drude's, unscreened. All electrons are taken to have one mean free path λ, which isn't calculated. Correlations that make electrons heavier are left out."], "caution": "Some of these results are doubtful; see the notes after them.", "values": {"plasma_frequency_eV": 8.22, "rms_fermi_velocity_1e5_m_per_s": 12.4, "resistivity_times_mean_free_path_1e-16_ohm_m2": 9.39, "lowest_plasma_frequency_eV": 7.99, "highest_plasma_frequency_eV": 8.44, "resistivity_times_mean_free_path_along_best_axis_1e-16_ohm_m2": 9.02, "resistivity_times_mean_free_path_along_worst_axis_1e-16_ohm_m2": 10.2}, "structure": {"cell": {"a": 9.6, "b": 2.879, "c": 11.402, "beta": 113.9}, "sites": [["Cu", "4i", 0.3123, 0, 0.4475], ["Ag", "2a", 0, 0, 0], ["Ag", "4i", 0.0104, 0, 0.6395], ["Ag", "4i", 0.3293, 0, 0.1197], ["Ag", "4i", 0.3423, 0, 0.7622]], "relaxed_in": "r²SCAN", "starting_structure": "a calculated one from the Open Quantum Materials Database"}, "ground_state": {"method": "r²SCAN", "program": "dft", "energy_above_hull_meV_per_atom": 52, "magnetic_order": "none"}, "notes_on_the_results": {"notes": ["The plasma frequency is 8.44 eV along a, 8.22 along b and 7.99 normal to the ab plane, with a root mean square of 8.22. On their own k-mesh, these sums have 0.27 states per eV and atom at the Fermi level.", "The resistivity times λ is 9.02 × 10⁻¹⁶ Ω m² along b, 9.06 along a and 10.2 normal to the ab plane, with a harmonic mean of 9.39.", "These figures aren't quite converged: between the two densest k-meshes that were used, the lowest, the middle and the highest plasma frequency differ by 0.23, 0.44 and 0.11 eV, and their root mean square by 3%.", "A check of the slopes at some points suggests that the interpolation makes the plasma frequency about 3% too low.", "The remaining notes are on the crystal's structure and ground state.", "Another structure of this formula, one from OQMD in space group I4/mmm, lies 16 meV per atom below the crystal."]}, "run_times": {"this_property": ["r²SCAN single point with band energies, 24 runs (9 atoms, 405 k-points): from 19 s (bands at 157 k-points) to 40 s (bands at 601 k-points) on 16 vCPUs (Intel Xeon), summing to 12 min.", "BoltzTraP2, band interpolation and Boltzmann transport, 4 runs (9 atoms): from 13 s (7 bands, 157 irreducible k-points) to 65 s (8 bands, 2,998 irreducible k-points) on 4 vCPUs (AMD EPYC), summing to 1.9 min.", "BoltzTraP2, band interpolation and Boltzmann transport (9 atoms, 8 bands, 9,362 irreducible k-points): 4.0 min on 32 vCPUs (AMD EPYC).", "Together these used 5.4 vCPU-hours."]}}